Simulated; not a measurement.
{"formula": "C15H13BrO5S", "space_group": "P-1", "property": "relaxed structure and formation energy", "method": {"name": "r²SCAN+rVV10", "program": "dft", "known_error": "On molecular and organic crystals with hydrogen in our tests, none with a Hubbard U, it put 14 formation energies 0.1 eV per atom below their measured enthalpies, and made volumes 5% too small, on average. Its competing phases and elements may have used any of our builds. Put on one zero, their energies agreed within 0.13 meV per atom in nine of ten, but about one magnetic run in fifty ended in another state."}, "notes": ["The hull is built from a list of measured and predicted phases of these elements, in the same method. Most of those were relaxed by a learned potential and then loosely by DFT, which in a few left the potential's cell as it was.", "The formation energy leaves out zero-point energy, which matters with so much hydrogen.", "The cohesive energy is relative to free atoms, and not to free molecules.", "An organic compound can lie far above the hull and still keep, since its bonds change only over high barriers.", "The groups are judged by their atoms' distances, and leave out bonds to metals.", "A label such as C1 counts that element's sites, in the structure's order.", "The formation energy is relative to graphite, H₂ molecules, O₂ molecules, orthorhombic S₈ and solid Br₂.", "Our list of phases has no other structure of this formula, so none was compared.", "In a crystal of molecules, the gap in r²SCAN+rVV10 was typically 35 to 45% narrower than by G₀W₀ in our tests."], "values": {"formation_energy_eV_per_atom": -0.233, "energy_above_hull_meV_per_atom": 276, "cohesive_energy_eV_per_atom": 4.94, "band_gap_eV": 2.58, "gap_is_direct": false, "least_direct_gap_eV": 2.6, "density_g_per_cm3": 1.8, "volume_Å3_per_atom": 10.14, "magnetic_order": "none", "covalent_groups_of_non_metals_per_formula_unit": {"C15H13BrO5S": 1}, "dimensions_of_bonding": 0, "is_polar": false, "nearest_neighbours_Å": {"C–H": 1.08, "C–O": 1.22, "C–C": 1.38, "O–S": 1.43, "C–Br": 1.89}, "neighbours": {"C1": "3 H at 1.09 Å and 1 O at 1.43 Å", "C2 and C4": "1 O at 1.34 to 1.39 Å and 2 C at 1.39 to 1.40 Å", "C3, C7, C9, C10, C13 and C15": "1 H at 1.08 Å and 2 C at 1.38 to 1.40 Å (C–C–C 118 to 122°)", "C5": "2 C at 1.38 and 1.39 Å (123° apart) and 1 Br at 1.89 Å", "C6 and C12": "3 C at 1.39 to 1.49 Å", "C8": "1 H at 1.10 Å, 1 O at 1.22 Å and 1 C at 1.48 Å (O–C–C 124°)", "C11": "2 C at 1.39 Å (122° apart) and 1 S at 1.74 Å", "C14": "3 H at 1.09 Å and 1 C at 1.49 Å", "H1, H2, H3, H4, H5, H6, H7, H8, H9, H10, H11, H12 and H13": "1 C at 1.08 to 1.10 Å", "O1": "2 C at 1.34 and 1.43 Å (117° apart)", "O2": "1 C at 1.39 Å and 1 S at 1.64 Å (C–O–S 118°)", "O3 and O5": "1 S at 1.43 Å", "O4": "1 C at 1.22 Å", "S": "3 O (2 at 1.43 and 1 at 1.64 Å, the nearest two 121° apart) and 1 C at 1.74 Å", "Br": "1 C at 1.89 Å"}, "lowest_mixture_of_other_formulas": [{"formula": "C", "share_of_atoms": 0.414}, {"formula": "(H3O)Br·3H2O", "space_group": "P2_1", "share_of_atoms": 0.4, "formation_energy_eV_per_atom": -0.999, "structure_is_from": "the Materials Project"}, {"formula": "H2O", "space_group": "R-3", "share_of_atoms": 0.086, "formation_energy_eV_per_atom": -1.067, "structure_is_from": "the Materials Project"}, {"formula": "CH4", "space_group": "I-43m", "share_of_atoms": 0.071, "formation_energy_eV_per_atom": -0.258, "structure_is_from": "the Materials Project"}, {"formula": "S", "share_of_atoms": 0.029}], "energy_above_that_mixture_meV_per_atom": 276}, "structure": {"cell": {"a": 7.539, "b": 8.887, "c": 11.283, "alpha": 72.82, "beta": 89.54, "gamma": 79.66}, "sites": [["C", "2i", 0.0063, 0.3324, 0.1086], ["C", "2i", 0.1025, 0.8348, 0.7127], ["C", "2i", 0.138, 0.7119, 0.6578], ["C", "2i", 0.1446, 0.9848, 0.6498], ["C", "2i", 0.2142, 0.7414, 0.5423], ["C", "2i", 0.2209, 0.0117, 0.5342], ["C", "2i", 0.2332, 0.9603, 0.0118], ["C", "2i", 0.2477, 0.1736, 0.4625], ["C", "2i", 0.2578, 0.8875, 0.4799], ["C", "2i", 0.2802, 0.8178, 0.1063], ["C", "2i", 0.3231, 0.9809, 0.9013], ["C", "2i", 0.4168, 0.6956, 0.0922], ["C", "2i", 0.4598, 0.8623, 0.8842], ["C", "2i", 0.4703, 0.5433, 0.1954], ["C", "2i", 0.5051, 0.7208, 0.9807], ["H", "2i", 0.0571, 0.3195, 0.0209], ["H", "2i", 0.1058, 0.3709, 0.1577], ["H", "2i", 0.1199, 0.58, 0.9081], ["H", "2i", 0.1055, 0.5952, 0.7027], ["H", "2i", 0.1284, 0.0545, 0.0236], ["H", "2i", 0.2112, 0.8011, 0.1927], ["H", "2i", 0.1885, 0.2705, 0.5012], ["H", "2i", 0.3158, 0.9098, 0.3897], ["H", "2i", 0.3555, 0.4845, 0.2264], ["H", "2i", 0.3878, 0.3725, 0.0304], ["H", "2i", 0.4273, 0.5412, 0.8323], ["H", "2i", 0.471, 0.1202, 0.2021], ["H", "2i", 0.4761, 0.4325, 0.7238], ["O", "2i", 0.0246, 0.8223, 0.822], ["O", "2i", 0.0968, 0.1071, 0.7033], ["O", "2i", 0.1574, 0.2818, 0.8181], ["O", "2i", 0.3238, 0.202, 0.3651], ["O", "2i", 0.4004, 0.1787, 0.6953], ["S", "2i", 0.2552, 0.1539, 0.7774], ["Br", "2i", 0.2486, 0.5753, 0.4668]], "relaxed_in": "r²SCAN+rVV10", "before_relaxation": {"source": "a measured one from the Crystallography Open Database", "space_group": "P-1", "cell": {"a": 7.752, "b": 9.025, "c": 11.638, "alpha": 71.56, "beta": 87.75, "gamma": 79.33}, "sites": [["C", "2i", 0.0014, 0.3249, 0.1064], ["C", "2i", 0.1071, 0.8423, 0.7166], ["C", "2i", 0.1406, 0.7244, 0.6629], ["C", "2i", 0.1507, 0.9893, 0.6554], ["C", "2i", 0.2124, 0.7553, 0.5501], ["C", "2i", 0.2204, 0.0195, 0.5409], ["C", "2i", 0.2332, 0.9592, 0.0081], ["C", "2i", 0.2518, 0.1798, 0.4698], ["C", "2i", 0.2532, 0.9001, 0.4877], ["C", "2i", 0.2767, 0.8219, 0.1023], ["C", "2i", 0.3219, 0.9776, 0.9008], ["C", "2i", 0.4074, 0.6998, 0.0923], ["C", "2i", 0.4551, 0.8593, 0.8886], ["C", "2i", 0.4558, 0.5504, 0.1954], ["C", "2i", 0.4955, 0.7229, 0.9845], ["H", "2i", 0.049, 0.3216, 0.0297], ["H", "2i", 0.0843, 0.3548, 0.1502], ["H", "2i", 0.1059, 0.5987, 0.9065], ["H", "2i", 0.1146, 0.6245, 0.7029], ["H", "2i", 0.1443, 0.0397, 0.0163], ["H", "2i", 0.2171, 0.8102, 0.1746], ["H", "2i", 0.2181, 0.2623, 0.5023], ["H", "2i", 0.3018, 0.918, 0.4113], ["H", "2i", 0.3529, 0.5052, 0.2225], ["H", "2i", 0.4144, 0.3569, 0.0233], ["H", "2i", 0.4595, 0.5239, 0.8306], ["H", "2i", 0.4838, 0.1281, 0.1832], ["H", "2i", 0.4947, 0.4264, 0.7393], ["O", "2i", 0.0327, 0.8274, 0.8256], ["O", "2i", 0.1087, 0.1083, 0.7098], ["O", "2i", 0.1719, 0.2747, 0.8174], ["O", "2i", 0.3183, 0.2081, 0.3729], ["O", "2i", 0.4044, 0.1692, 0.6988], ["S", "2i", 0.2618, 0.1484, 0.7785], ["Br", "2i", 0.2491, 0.593, 0.4776]]}}, "measured": ["Measured at 294 K: a = 7.752 Å, b = 9.025 Å, c = 11.638 Å, α = 71.56°, β = 87.75° and γ = 79.33° (Zhao et al., Acta Crystallographica E, 2006; COD 2211426). The relaxed volume is 6.5% smaller. In the measured cell, the relaxed fractional coordinates put every atom but H within 0.24 Å of its measured place, and every H within 0.30 Å. A measured place of H is often rough, above all where it was found with X-rays, which hardly see H and put it too near the atom that it is bonded to."], "notes_on_the_results": {"notes": ["DFT reaches this structure both by itself and after a learned potential has taken the relaxation's first steps. No distortion of lower symmetry was looked for, except any that an order of spins or orbitals brings, so the crystal may be unstable against one.", "Its volume ends 6% smaller than in the measured structure from which it began. The calculation leaves out thermal and zero-point expansion.", "The strongest bonds, judged by their lengths, form separate C₁₅H₁₃O₅SBr groups, and the shortest contact between those is H–H at 2.31 Å. Between atoms other than H it is C–C at 3.09 Å.", "No moments survive from a start with parallel spins.", "The band gap is indirect, from the zone-boundary point k = (0, 0.5, 0) to Γ. The least direct gap lies at the zone-boundary point k = (0, 0.5, 0). Here k is in the reciprocal axes of the conventional cell."]}, "run_times": {"relaxation_and_ground_state": ["The learned potential PET-MAD, first guess at the structure, which DFT may not use (70 atoms): 44 s on 4 vCPUs (Intel Xeon).", "r²SCAN+rVV10 single point, 2 runs (70 atoms, 18 k-points, spin-polarised): 38 s each on 16 vCPUs (Intel Xeon).", "r²SCAN+rVV10 relaxation, 5 runs (70 atoms): from 14 s (12 k-points, 7 steps) to 35 s (18 k-points, 16 steps) on 16 vCPUs, summing to 2.2 min.", "r²SCAN+rVV10 single point with band energies, 2 runs (70 atoms, 18 k-points): 10 s (bands at 22 k-points) and 64 s (bands at 69 k-points) on 16 vCPUs.", "Together these used 78 vCPU-minutes."]}}